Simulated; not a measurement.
{"formula": "Ce4NS3Cl3", "space_group": "Cmc2_1", "property": "surface energy and band edges", "of": {"face": "(0 1 0)", "termination": "S, with 2 Cl at 0.60 Å beneath it as cut"}, "method": {"name": "r²SCAN on a slab", "program": "dft", "known_error": "Magnets with a gap are untested, and on ten faces of other crystals ionisation energies were on average 0.8 eV too low in r²SCAN and 0.4 eV off in HSE06, and up to 1.7 and 1.1 too low."}, "notes": ["The slab was started in the crystal's magnetic order, and no other was tried at the face.", "Its f electrons can settle in other orbitals than the crystal's, which isn't checked directly. In our tests that moved a metal's surface energy by about 0.1 J/m², and made an oxide's far too high.", "The band edges are the crystal's own, and leave out the face's states in the gap.", "The moments are sizes, for each element's outermost atoms, however deep those lie. Each is within a sphere whose radius is about 0.4 of its atom's shortest bond, so a change in that bond at the face changes the value by that alone.", "The cut breaks 9.2 Ce–S (3.24 to 3.44 Å) and 6.1 Ce–Cl (2.98 Å) bonds per nm², for the two new faces together.", "The slab's atoms weren't shaken in DFT, so any distortion that orders the orbitals at the face may have been missed. In our tests with a U on six faces whose ions have a choice of orbitals, shaking lowered two surface energies, by 12 and 23%.", "The slab is bare and stoichiometric. A learned potential (PET-OMat) chose its cut and starting positions, from which r²SCAN relaxed it, with its middle held. A reconstruction may have been missed.", "The remaining notes are on the crystal's structure and ground state.", "r²SCAN leaves the 4f electron of trivalent Ce at the Fermi level, which can make an insulator a metal. A partly filled 4f shell has several states in r²SCAN, and a calculation can end in one that is up to 0.1 eV per atom above the lowest.", "r²SCAN can choose the wrong magnetic order, or give one to a crystal that really has none."], "caution": "The crystal's structure or ground state is in some doubt; see the notes after the results.", "structure": {"cell": {"a": 9.366, "b": 16.211, "c": 6.947}, "sites": [["Ce", "4a", 0, 0.1597, 0], ["Ce", "4a", 0, 0.2983, 0.4571], ["Ce", "8b", 0.1993, 0.1021, 0.4578], ["N", "4a", 0, 0.1668, 0.3437], ["S", "4a", 0, 0.0285, 0.7285], ["S", "8b", 0.2004, 0.2333, 0.7422], ["Cl", "4a", 0, 0.3721, 0.0707], ["Cl", "8b", 0.1966, 0.4344, 0.5655]], "relaxed_in": "r²SCAN", "starting_structure": "a calculated one from the Materials Project", "slab": {"atoms": 66, "thickness_A": 24.3, "surface_cell": {"a": 6.95, "b": 9.37, "gamma": 90.0}}}, "values": {"surface_energy_J_per_m2": 0.32, "ionisation_energy_eV": 4.47, "electron_affinity_eV": 3.66, "gap_at_face_eV": 0.61, "filled_surface_states_above_valence_top_eV": 0.2, "tensile_surface_stress_averaged_over_directions_N_per_m": 0.4, "outer_atoms_move_out_from_slab_middle_A": {"S": -0.12}, "moment_within_spheres_of_topmost_atoms_μB": {"Ce": 0.94}, "their_moment_within_spheres_in_the_crystal_μB": {"Ce": 0.94}}, "ground_state": {"method": "r²SCAN", "program": "dft", "energy_above_hull_meV_per_atom": 0, "magnetic_order": "ferrimagnetic"}, "notes_on_the_results": {"notes": ["A calculation of the band edges in HSE06 failed.", "The remaining notes are on the crystal's structure and ground state.", "The crystal's relaxation began in space group P6_3mc with 22 atoms in the primitive cell, and didn't keep that symmetry.", "Beside the open 4f shell of trivalent Ce, the gap in r²SCAN usually opens at the 4f levels, and one of this size was typically a third of HSE06's in our tests."]}, "run_times": {"this_property": ["The learned potential PET-OMat, first guess at the structure, which DFT may not use (22 atoms): 7 s on 4 vCPUs (Intel Xeon).", "The learned potential PET-OMat, screening and relaxations of candidate slabs, 3 runs (at most 96 atoms): from 61 s (1 face) to 4.1 min (12 faces) on 16 vCPUs (Intel Xeon), summing to 6.5 min.", "r²SCAN relaxation in a fixed cell, 5 runs (spin-polarised, cell with vacuum): from 5.4 min (44 atoms, 12 k-points, 6 steps) to 23 min (66 atoms, 12 k-points, 10 steps) on 16 vCPUs (AMD EPYC), summing to 55 min.", "r²SCAN relaxation in a fixed cell (110 atoms, 8 k-points, spin-polarised, cell with vacuum, 10 steps): 42 min on 32 vCPUs (AMD EPYC).", "r²SCAN single point, 9 runs (spin-polarised): from 3.3 min (22 atoms, 80 k-points) to 41 min (110 atoms, 10 k-points, cell with vacuum) on 16 vCPUs (AMD EPYC), summing to 94 min.", "r²SCAN single point with band energies, 4 runs (spin-polarised): from 3.0 min (22 atoms, 45 k-points, bands at 1 k-point) to 49 min (110 atoms, 10 k-points, bands at 17 k-points, cell with vacuum) on 16 vCPUs (AMD EPYC), summing to 82 min.", "HSE06 single point with band energies, with its SCF unconverged, 2 runs (22 atoms, 3×3×3 k-mesh, bands at 4 k-points, spin-polarised): 2.4 to 4.8 min each on 32 vCPUs (AMD EPYC).", "PBEsol+U single point, with its SCF unconverged, 2 runs (22 atoms, 8 k-points, spin-polarised): 14 to 19 min each on 4 vCPUs (AMD EPYC).", "PBEsol+U single point, with its SCF unconverged (22 atoms, 8 k-points, spin-polarised): 15 min on 16 vCPUs (AMD EPYC).", "HSE06 single point, with its SCF unconverged, 2 runs (22 atoms, 3×3×3 k-mesh, spin-polarised): 4.3 to 4.5 min each on 32 vCPUs (AMD EPYC).", "Together these used 100 vCPU-hours.", "These runs were for 3 cuts of its faces together."]}}